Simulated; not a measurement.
{"formula": "Rb4KAg3F12", "space_group": "I4/mmm", "property": "effective masses", "method": {"name": "r²SCAN without spin–orbit coupling or phonons, as the bare bands' conductivity masses, averaged over each edge's carriers at 300 K", "program": "The DFT code and BoltzTraP2 26.3.1", "known_error": "We have no test on magnets, whose masses depend strongly on the functional."}, "notes": ["A carrier's mass is the harmonic mean over directions.", "The distance to the next band is the least at one k-point, among the states within 0.1 eV of the edge.", "The moments are held in their order, which a real crystal may have lost at 300 K. Another order, even of nearly the same energy, can halve or double a heavy mass.", "The calculated cell is nearly 8 copies of a smaller one. That folds the bands, so the next band can be the same one, brought from another wavevector.", "The remaining notes are on the crystal's structure and ground state.", "r²SCAN can choose the wrong magnetic order, or give one to a crystal that really has none."], "caution": "Some of these results are doubtful; see the notes after them.", "structure": {"cell": {"a": 8.951, "c": 8.788}, "sites": [["Rb", "8f", 0.25, 0.25, 0.25], ["K", "2a", 0, 0, 0], ["Ag", "2b", 0, 0, 0.5], ["Ag", "4c", 0, 0.5, 0], ["F", "4d", 0, 0.5, 0.25], ["F", "4e", 0, 0, 0.2691], ["F", "8i", 0.2738, 0, 0], ["F", "8j", 0.2616, 0.5, 0]], "relaxed_in": "r²SCAN", "starting_structure": "a calculated one from the Alexandria database"}, "values": {"electron_mass_mₑ": 1.3, "electron_masses_by_direction_mₑ": {"in the ab plane": 1.3, "along c": 1.2}, "electron_density_of_states_mass_mₑ": 2.8, "effective_density_of_conduction_states_at_300_K_per_cm3": 1.2e+20, "distance_to_the_next_conduction_band_of_its_spin_eV": 0.11, "hole_mass_mₑ": 2.1, "hole_masses_by_direction_mₑ": {"in the ab plane": 1.5, "along c": 8.9}, "hole_density_of_states_mass_mₑ": 4.8, "effective_density_of_valence_states_at_300_K_per_cm3": 2.6e+20, "distance_to_the_next_valence_band_of_its_spin_eV": 0.0}, "ground_state": {"method": "r²SCAN", "program": "dft", "energy_above_hull_meV_per_atom": 9, "magnetic_order": "antiferromagnetic", "kind_of_order_is_decided_in_this_method": false}, "notes_on_the_results": {"notes": ["The gap of these bands, 0.36 eV, is well under HSE06's, 1.27, so their edges may be other states than the real ones, or have other shapes.", "The remaining notes are on the crystal's structure and ground state.", "The crystal's relaxation began in space group Im-3m with 20 atoms in the primitive cell, and didn't keep that symmetry.", "The magnetic order is undecided, since the states that were compared may fill their orbitals differently.", "Against the structure on which the magnetic orders were first compared, the lowest one's relaxation strains the crystal by up to 1.0% and shifts atoms by up to 0.10 Å.", "Without a U, the gap in r²SCAN of a compound with moments on an open d shell can be several times too narrow."]}, "run_times": {"this_property": ["r²SCAN single point with band energies, 9 runs (40 atoms, 128 k-points, spin-polarised): from 19 s (bands at 1 k-point) to 7.2 min (bands at 160 k-points) on 16 vCPUs, summing to 27 min.", "BoltzTraP2, band interpolation and Boltzmann transport (40 atoms, 12 bands, 431 irreducible k-points): 17 s on 4 vCPUs (AMD EPYC).", "Together these used 7.3 vCPU-hours."]}}